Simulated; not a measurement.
{"formula": "Ag3ReCl8", "space_group": "C222", "property": "band gap", "method": {"name": "HSE06, without phonons or spin–orbit coupling", "program": "dft", "known_error": "In our tests HSE06 left no gap in two magnets that are measured to have one of about 1 eV or more."}, "notes": ["The calculation keeps the crystal's symmetry, so it could miss a gap that needs orbitals or charges to order, or atoms to pair.", "Spin–orbit coupling, which is left out, can open a gap in a partly filled 4d or 5d shell.", "The remaining notes are on the crystal's structure and ground state.", "Without a U, r²SCAN+rVV10 can turn an insulating oxide or halide with moments into a metal.", "The magnetic orders were compared without spin–orbit coupling, which is strong on Re, and can change which is lowest.", "r²SCAN+rVV10 can give a metal moments that are too large, or that the real one lacks, and can choose the wrong order."], "caution": "The crystal's structure or ground state is in some doubt; see the notes after the results.", "values": {"band_gap_eV": 0.0}, "structure": {"cell": {"a": 6.978, "b": 10.839, "c": 7.818}, "sites": [["Ag", "2a", 0, 0, 0], ["Ag", "4k", 0.25, 0.25, 0.7635], ["Re", "2d", 0, 0, 0.5], ["Cl", "4g", 0, 0.2286, 0], ["Cl", "4h", 0, 0.2187, 0.5], ["Cl", "8l", 0.2399, -0.0037, 0.7101]], "relaxed_in": "r²SCAN+rVV10", "starting_structure": "a calculated one from the Alexandria database"}, "ground_state": {"method": "r²SCAN+rVV10", "program": "dft", "energy_above_hull_meV_per_atom": 22, "band_gap_eV": 0.0, "band_gap_with_spin_orbit_eV": 0.0, "magnetic_order": "ferromagnetic", "kind_of_order_is_decided_in_this_method": false}, "notes_on_the_results": {"notes": ["It isn't counted as a half-metal in HSE06: the minority spin has a gap of 1.87 eV, but the Fermi level lies at or beyond its lower edge.", "The remaining notes are on the crystal's structure and ground state.", "The magnetic order is undecided, since the lowest states are too close to rank with confidence.", "The ground state's Fermi level lies about 0.6 eV below a gap of about 0.5 eV, with 1 hole between them for every 12 atoms."]}, "run_times": {"this_property": ["HSE06 single point with band energies (12 atoms, 64 k-points, bands at 7 k-points, spin-polarised): 93 s on 16 vCPUs (AMD EPYC).", "HSE06 single point with band energies (12 atoms, 64 k-points, bands at 7 k-points, spin-polarised): 47 s on 32 vCPUs (AMD EPYC).", "PBEsol+U single point, 6 runs (12 atoms, 16 k-points, spin-polarised): 6 to 10 s each on 4 vCPUs (AMD EPYC), summing to 43 s.", "PBEsol+U search for the lowest filling of the orbitals (12 atoms, 16 k-points, spin-polarised, light settings): 6 s on 4 vCPUs (AMD EPYC).", "Together these used 53 vCPU-minutes."]}}